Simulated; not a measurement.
{"formula": "La2CoCuC", "space_group": "P4/mmm", "property": "electric field gradients and quadrupole couplings", "method": {"name": "r²SCAN", "program": "dft", "known_error": "In our tests on 74 crystals, none a known magnet or with a U, 83 quadrupole couplings lay typically 10% from the measured ones, but small ones can be far off, and in four salts with nearly degenerate d orbitals Fe's Mössbauer splittings were mostly 1.6 to 3 times too large."}, "notes": ["The gradients are for atoms at rest. Vzz is the tensor's principal value of largest size. A coupling is the size of eQVzz/h, for the isotope's tabulated quadrupole moment Q (Stone, IAEA, INDC(NDS)-0833, 2021).", "The gradients are those of the magnetic state, whose order, uneven filling of the orbitals or slight distortion can give a site a gradient or an asymmetry that the structure's symmetry forbids. Where it makes a site's atoms differ, the largest is given. An NQR line leaves out the hyperfine field of that order, which would split it.", "The remaining notes are on the crystal's structure and ground state.", "r²SCAN puts the magnetic metals Cr, Fe and Co too low in energy beside many of their compounds, so one that has been made can seem unstable, most of all where that element is among its competing phases.", "r²SCAN can give a metal moments that are too large, or that the real one lacks, and can choose the wrong order."], "caution": "Some of these results are doubtful; see the notes after them.", "structure": {"cell": {"a": 5.324, "c": 3.617}, "sites": [["La", "2e", 0, 0.5, 0.5], ["Co", "1a", 0, 0, 0], ["Cu", "1c", 0.5, 0.5, 0], ["C", "1b", 0, 0, 0.5]], "relaxed_in": "r²SCAN", "starting_structure": "a calculated one from the Alexandria database"}, "values": {"sites": {"La": {"Vzz_1e21_V_per_m2": -31.8, "asymmetry": 0.14, "isotope": "139La", "quadrupole_coupling_size_MHz": 158, "highest_NQR_line_MHz": 33.9}, "Co": {"Vzz_1e21_V_per_m2": -8.84, "asymmetry": 0.0, "isotope": "59Co", "quadrupole_coupling_size_MHz": 89.8, "highest_NQR_line_MHz": 19.2}, "Cu": {"Vzz_1e21_V_per_m2": -0.51, "asymmetry": 0.0, "Vzz_axis": "along c", "isotope": "63Cu", "quadrupole_coupling_size_MHz": 2.74, "highest_NQR_line_MHz": 1.37}, "C": {"Vzz_1e21_V_per_m2": -2.98, "asymmetry": 0.0}}}, "ground_state": {"method": "r²SCAN", "program": "dft", "energy_above_hull_meV_per_atom": 30, "magnetic_order": "antiferromagnetic"}, "notes_on_the_results": {"notes": ["At Cu, a coarser mesh of k-points changes the gradient by 9%.", "By Löwdin's projections, Cu's d orbitals hold 9.74 electrons, and dxy + dx²−y² − (dxz + dyz)/2 − dz² is +0.02, with z along the axis of Vzz. These counts move charge from anions to cations, so they compare only between sites with like neighbours, and to about 0.03 electron. A positive imbalance makes Vzz more positive, but uneven p orbitals, which aren't counted, often outweigh it.", "At La, Co and C, a coarser mesh of k-points may change the gradient by up to a quarter, or by 0.04 × 10²¹ V/m² where it is small."]}, "run_times": {"this_property": ["r²SCAN single point with electric field gradients, 2 runs (10 atoms, spin-polarised): 35 s (864 k-points) and 46 s (1,936 k-points) on 16 vCPUs (AMD EPYC).", "r²SCAN single point (10 atoms, 490 k-points, spin-polarised): 22 s on 16 vCPUs (AMD EPYC).", "Together these used 27 vCPU-minutes."]}}